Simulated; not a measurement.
{"material": "amorphous Hf₇₅Si₁₃Ge₁₂ oxide", "family": "optical oxide films and glasses", "design": {"base": "Hf", "second": "Si", "second_percent": 13, "third": "Ge", "third_percent": 12, "fourth": null, "fourth_percent": 0}, "nominal_atomic_percent": {"Ge": 4.0, "Hf": 25.0, "O": 66.67, "Si": 4.33}, "method": "One cell of this glass, which learned potentials quenched from the melt and DFT then relaxed. One cell's values scatter about the glass's. Springs kept the hot anions from pairing. So fast a quench leaves more disorder than a real glass has, and the composition may really crystallise or unmix. VASP then calculated the cells in r²SCAN+rVV10 at one k-point, without spin. A learned potential proposes how the ions follow a strain or a field, and directions in which it slides are pinned. That can leave one cell's modulus a fifth too high. The moduli are Voigt's averages, an upper bound. Neighbours are counted within 1.32 times the cation's usual distance to its three nearest anions, and their means are over the cations. The mean bond length averages each kind of bond's median. The formation energy is from the elements' crystals and molecules, with no correction. The electrons' responses are plain r²SCAN's. The spectrum is of independent electrons on a finer mesh, with the empty bands raised by HSE06's shift. Tauc's line is fitted where α is 30,000 to 200,000 per cm, and no gap is given where it ends well below the cells' lowest transitions. The index is at 633 nm, from ε∞ in a finite field, with that spectrum's dispersion.", "check_against_measurements": {"summary": "Against measurements on dense films and bulk glasses of oxides and oxynitrides, this method's mean error, and its root-mean-square error in a change, were: density 1% low and 5% (45 cases); Young's modulus 18% low and 21% (29 cases); index 1% high and 3% (34 cases); dielectric constant κ 3% low and 37% (76 cases); Tauc gap 13% low and 23% (31 cases, and 1 with no value). Over amorphous materials of all sorts, they were 1% high and 2% for 50 bond lengths, and 1% high and 13% for 53 coordination numbers. No formation energy or thermal conductivity was compared.", "properties": {"density": {"bar": "met", "least_change_taken_as_resolved": "12%"}, "Young's modulus": {"bar": "missed, with an error in a change of 21% (23% among films), against a bar of 11% and 64% for predicting no change", "least_change_taken_as_resolved": "26%"}, "refractive index": {"bar": "missed, with an error in a change of 4.1% among films, against a bar of 3.5% and 19% for predicting no change", "least_change_taken_as_resolved": "7%"}, "dielectric constant κ": {"bar": "missed, with an error in a change of 37% (45% among films), against a bar of 15% and 90% for predicting no change", "least_change_taken_as_resolved": "57%"}, "Tauc gap": {"bar": "missed, with an error in a change of 23%, against a bar of 9% and 39% for predicting no change", "least_change_taken_as_resolved": "26%"}, "mean bond length": {"bar": "missed, with an error in a change of 2.7% among films, against a bar of 2% and 22% for predicting no change", "least_change_taken_as_resolved": "4%"}, "mean coordination number": {"bar": "missed, with an error in a change of 13% (15% among films), against a bar of 10% and 69% for predicting no change", "least_change_taken_as_resolved": "17%"}}}, "atoms_in_the_cell": {"Ge": 4, "Hf": 25, "O": 68, "Si": 5}, "density_g_per_cm3": 7.923, "youngs_modulus_gpa": 145.094, "mean_coordination": 5.853, "mean_bond_length_angstrom": 2.031, "formation_energy_ev_per_atom": -3.382, "static_dielectric_constant": 14.21, "refractive_index": 1.983, "tauc_gap_ev": 5.556, "bulk_modulus_gpa": 115.482, "shear_modulus_gpa": 56.212, "electronic_dielectric_constant": 3.832, "hse06_gap_between_levels_at_gamma_ev": 5.37, "failures": [], "structure_from_the_learned_potential": {"cubic_cell_side_angstrom": 10.838, "positions_angstrom": {"Ge": [[5.653, 10.35, 5.587], [3.014, 9.771, 2.112], [7.216, 4.551, 2.446], [3.379, 1.815, 0.75]], "Hf": [[2.512, 3.818, 4.08], [4.831, 3.865, 6.318], [3.578, 5.922, 9.076], [1.337, 5.627, 1.319], [2.891, 1.128, 5.741], [2.774, 9.804, 9.438], [9.965, 2.546, 9.329], [0.686, 7.278, 8.727], [8.662, 7.592, 7.324], [0.269, 0.4, 3.798], [2.89, 2.461, 8.628], [0.283, 10.509, 7.245], [8.01, 9.96, 2.038], [8.039, 4.123, 6.616], [9.248, 6.928, 1.242], [9.557, 9.874, 10.013], [5.272, 1.604, 3.287], [6.53, 1.643, 8.133], [7.144, 1.936, 0.696], [10.243, 6.141, 4.479], [8.396, 0.294, 5.649], [4.065, 6.836, 3.916], [0.552, 4.413, 6.947], [4.32, 4.56, 1.08], [7.194, 4.855, 9.671]], "O": [[1.547, 10.219, 5.378], [2.209, 0.518, 7.661], [0.748, 9.658, 9.343], [6.529, 4.302, 5.395], [6.547, 0.98, 4.786], [10.481, 6.426, 7.038], [9.316, 9.59, 6.705], [7.816, 5.774, 7.92], [1.148, 8.601, 7.1], [1.632, 5.516, 8.331], [3.921, 0.502, 1.972], [9.519, 8.898, 0.962], [3.011, 5.932, 0.227], [2.964, 5.53, 2.683], [4.72, 6.854, 7.774], [0.14, 6.487, 10.774], [9.668, 4.018, 8.083], [7.968, 8.005, 2.812], [9.973, 0.642, 8.72], [4.207, 2.595, 4.818], [7.546, 3.978, 0.759], [8.102, 2.052, 6.832], [8.643, 5.476, 2.841], [6.699, 10.803, 7.011], [8.041, 6.325, 10.711], [2.828, 7.735, 5.149], [6.325, 3.674, 7.938], [5.32, 5.235, 10.189], [6.571, 9.26, 0.676], [1.609, 1.509, 1.015], [9.65, 4.425, 5.504], [1.422, 10.007, 2.756], [6.998, 9.396, 4.765], [6.814, 8.171, 7.215], [6.626, 0.555, 2.139], [3.669, 3.026, 2.398], [3.022, 3.351, 10.572], [2.805, 9.4, 0.434], [4.553, 1.809, 7.292], [3.928, 8.454, 2.74], [9.116, 10.588, 3.737], [0.953, 2.853, 8.507], [10.382, 0.929, 5.77], [4.557, 9.319, 6.601], [3.402, 0.914, 9.961], [0.222, 7.965, 4.727], [7.776, 9.591, 9.235], [1.099, 3.849, 2.267], [1.777, 1.786, 4.18], [7.855, 2.633, 9.611], [2.221, 3.08, 6.336], [6.881, 2.89, 2.874], [3.818, 4.196, 8.094], [4.261, 0.063, 4.589], [10.468, 3.173, 0.288], [5.671, 5.388, 2.325], [8.478, 7.113, 5.238], [3.825, 5.104, 5.092], [9.672, 8.027, 9.014], [10.353, 1.761, 2.555], [8.687, 0.459, 0.509], [5.933, 7.08, 4.457], [6.214, 0.64, 9.953], [5.119, 9.179, 9.143], [0.05, 6.508, 2.54], [1.101, 5.076, 4.956], [2.644, 7.792, 9.104], [5.203, 2.533, 0.665]], "Si": [[6.404, 9.826, 10.039], [5.314, 8.333, 7.663], [7.318, 7.829, 4.319], [1.505, 8.528, 5.485], [0.457, 2.523, 1.525]]}}, "structure_relaxed_by_dft": {"cubic_cell_side_angstrom": 10.782, "positions_angstrom": {"Ge": [[5.633, 10.272, 5.559], [2.997, 9.691, 2.068], [7.149, 4.538, 2.485], [3.324, 1.846, 0.781]], "Hf": [[2.495, 3.793, 4.062], [4.812, 3.877, 6.292], [3.571, 5.92, 9.032], [1.275, 5.335, 1.096], [2.886, 1.106, 5.728], [2.787, 9.783, 9.333], [9.928, 2.58, 9.38], [0.691, 7.258, 8.689], [8.638, 7.553, 7.28], [0.269, 0.383, 3.771], [2.857, 2.476, 8.578], [0.271, 10.453, 7.207], [7.959, 9.91, 2.033], [8.006, 4.113, 6.589], [9.247, 6.899, 1.232], [9.527, 9.849, 9.969], [5.2, 1.559, 3.297], [6.499, 1.633, 8.106], [7.05, 1.939, 0.708], [10.218, 6.047, 4.378], [8.354, 0.306, 5.613], [4.061, 6.754, 3.81], [0.543, 4.402, 6.941], [4.288, 4.581, 1.069], [7.158, 4.845, 9.633]], "O": [[1.528, 10.161, 5.336], [2.205, 0.521, 7.637], [0.757, 9.608, 9.267], [6.51, 4.272, 5.333], [6.512, 0.978, 4.773], [10.434, 6.384, 7.049], [9.266, 9.558, 6.678], [7.776, 5.769, 7.88], [1.131, 8.551, 7.027], [1.644, 5.481, 8.32], [3.885, 0.492, 1.955], [9.493, 8.878, 0.971], [2.968, 5.971, 0.214], [2.921, 5.431, 2.598], [4.746, 6.764, 7.687], [0.126, 6.451, 10.652], [9.591, 3.993, 8.091], [7.954, 7.943, 2.793], [9.962, 0.696, 8.718], [4.176, 2.58, 4.822], [7.486, 3.989, 0.781], [8.065, 2.05, 6.803], [8.602, 5.429, 2.858], [6.654, 10.744, 6.99], [8.025, 6.312, 10.652], [2.828, 7.681, 5.06], [6.314, 3.671, 7.907], [5.292, 5.266, 10.153], [6.556, 9.174, 0.671], [1.552, 1.482, 1.06], [9.627, 4.377, 5.487], [1.404, 9.907, 2.732], [6.976, 9.341, 4.716], [6.795, 8.16, 7.132], [6.548, 0.539, 2.124], [3.696, 2.976, 2.393], [2.831, 3.445, 10.632], [2.801, 9.356, 0.382], [4.541, 1.799, 7.272], [3.958, 8.397, 2.676], [9.076, 10.514, 3.724], [0.926, 2.855, 8.509], [10.333, 0.939, 5.734], [4.505, 9.271, 6.575], [3.341, 0.972, 9.928], [0.223, 7.883, 4.635], [7.749, 9.597, 9.175], [1.09, 3.756, 2.446], [1.763, 1.767, 4.175], [7.823, 2.63, 9.597], [2.229, 3.045, 6.376], [6.782, 2.856, 2.824], [3.834, 4.165, 8.099], [4.23, 0.035, 4.558], [10.587, 3.407, 0.358], [5.608, 5.397, 2.374], [8.467, 7.047, 5.205], [3.815, 5.089, 5.055], [9.623, 8.021, 8.966], [10.206, 1.734, 2.533], [8.634, 0.492, 0.518], [5.899, 7.04, 4.452], [6.147, 0.631, 9.92], [5.104, 9.101, 9.086], [0.096, 6.291, 2.423], [1.12, 5.047, 4.983], [2.673, 7.787, 8.975], [5.124, 2.595, 0.526]], "Si": [[6.371, 9.766, 9.988], [5.294, 8.263, 7.598], [7.297, 7.76, 4.297], [1.501, 8.461, 5.413], [0.441, 2.523, 1.607]]}}, "run_times": ["melt and quench on the learned potential PET-MAD-S 1.6, 6 runs (99 to 102 atoms): 4,817 to 18,138 s each on 4 vCPUs (AMD EPYC, Intel Xeon).", "r²SCAN+rVV10 relaxation in VASP, 6 runs (99 to 102 atoms): 517 to 1,425 s each on 16 vCPUs (AMD EPYC, Intel Xeon).", "r²SCAN response to a field in VASP, 4 runs (99 to 102 atoms): 1,043 to 2,814 s each on 16 vCPUs (AMD EPYC, Intel Xeon).", "r²SCAN+rVV10 force constants in VASP, 4 runs (99 to 102 atoms): 965 to 1,401 s each on 16 vCPUs (AMD EPYC, Intel Xeon).", "r²SCAN+rVV10 elastic constants in VASP, 6 runs (99 to 102 atoms): 1,525 to 2,377 s each on 16 vCPUs (AMD EPYC, Intel Xeon).", "HSE06 levels in VASP, 4 runs (99 to 102 atoms): 199 to 307 s each on 16 vCPUs (AMD EPYC, Intel Xeon).", "r²SCAN optical spectrum in VASP, 4 runs (99 to 102 atoms): 556 to 785 s each on 16 vCPUs (AMD EPYC, Intel Xeon)."]}